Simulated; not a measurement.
{"formula": "YCoB2", "space_group": "Pnma", "property": "electronic permittivity and Born charges", "method": {"name": "HSE06 perturbation theory, with the ions held, on the structure from r²SCAN, in its magnetic order", "program": "dft", "known_error": "In our tests of HSE06 on 15 magnetic insulators, beside four in which it gave no value or didn't finish, the electronic permittivity was typically 6% from the measured one, and no crystal's mean error was much over 10%, except in two compounds of Eu, whose values were 20 and 51% too high."}, "notes": ["The indices and the reflectance, at normal incidence, hold well below the gap and above the vibrations, and the polarisability is by Clausius and Mossotti's relation. A single permittivity is a mean over directions, and the single index and the reflectance follow from the mean electronic permittivity. The principal indices are listed lowest first, and the birefringence is their spread.", "Tensors have x along a and y in the plane of a and b, and a Born tensor is that of the atom at its site's listed position, with a row for each direction of the field.", "The structure's stability wasn't tested in HSE06.", "The remaining notes are on the crystal's structure and ground state.", "r²SCAN puts the magnetic metals Cr, Fe and Co too low in energy beside many of their compounds, so one that has been made can seem unstable, most of all where that element is among its competing phases.", "r²SCAN can choose the wrong magnetic order, or give one to a crystal that really has none."], "caution": "Some of these results are doubtful; see the notes after them.", "structure": {"cell": {"a": 5.766, "b": 5.222, "c": 6.096}, "sites": [["Y", "4c", 0.0053, 0.25, 0.1571], ["Co", "4c", 0.1824, 0.25, 0.6805], ["B", "8d", 0.1251, 0.5884, 0.4576]], "relaxed_in": "r²SCAN", "starting_structure": "a calculated one from the Alexandria database"}, "values": {"electronic_permittivity": 25.6, "refractive_index": 5.06, "principal_refractive_indices": [4.782, 5.066, 5.318], "birefringence": 0.536, "reflectance_below_the_gap": 0.449, "electronic_polarisability_Å3_per_formula_unit": 9.77, "electronic_permittivity_tensor": [[25.7, 0, 0], [0, 22.9, 0], [0, 0, 28.3]], "born_charges_e": [{"site": "Y", "mean": 4.0, "tensor": [[3.9, 0, -0.53], [0, 3.57, 0], [0.07, 0, 4.52]]}, {"site": "Co", "mean": -3.99, "tensor": [[-3.65, 0, -0.14], [0, -3.52, 0], [1.21, 0, -4.8]]}, {"site": "B", "mean": 0.0, "tensor": [[-0.13, 0.07, -0.01], [-0.24, -0.03, -0.96], [0.31, -0.29, 0.14]]}]}, "ground_state": {"method": "r²SCAN", "program": "dft", "energy_above_hull_meV_per_atom": 77, "magnetic_order": "antiferromagnetic"}, "notes_on_the_results": {"notes": ["The DFT code puts the error of ε∞ from its k-points at 0.5, or 2.0% of its mean, which is within the 5% that we allow.", "Where the gap without exact exchange is narrow or closed, as it is here, HSE06's electronic permittivity can be far off.", "The remaining notes are on the crystal's structure and ground state.", "Calculated moments can open a gap as narrow as this crystal's in one that is really a metal, as r²SCAN's do in TaSe₂, though a real gap may also be wider."]}, "run_times": {"this_property": ["HSE06 single point (16 atoms, 48 k-points, spin-polarised): 92 s on 16 vCPUs (Intel Xeon).", "HSE06 DFPT permittivity and Born charges with their ground state (16 atoms, 48 k-points, 1,200-point k-mesh for the field's response in a reduced basis, 12-point k-mesh for the exact exchange in that response, spin-polarised): 71 min on 32 vCPUs (Intel Xeon).", "Together these used 38 vCPU-hours."]}}